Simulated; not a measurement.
{"formula": "Cs2UI4F2", "space_group": "C2/m", "property": "effective masses", "method": {"name": "r²SCAN+U without spin–orbit coupling or phonons, as the bare bands' conductivity masses, averaged over each edge's carriers at 300 K", "program": "The DFT code and BoltzTraP2 26.3.1", "known_error": "We have no test on magnets or on bands as narrow as its electrons', whose masses depend strongly on the functional and the U, and whose real carriers often hop as small polarons."}, "notes": ["A carrier's mass is the harmonic mean over directions.", "The distance to the next band is the least at one k-point, among the states within 0.1 eV of the edge.", "A density-of-states mass is that of one band with both spins which would hold as many carriers.", "The moments are held in their order, which a real crystal may have lost at 300 K. Another order, even of nearly the same energy, can halve or double a heavy mass.", "Values are capped at 50 mₑ. A heavier mass is only rough, and the interpolation's noise can make it far too light.", "These masses can depend strongly on the U, and with the same U two codes differed by a quarter in one of our tests. Real carriers in such a crystal may hop as small polarons, which are left out.", "In reality an actinide's 5f bands are much changed by spin–orbit coupling and by correlation, which are left out, so the figures for any edge that is made of them are only a rough guide.", "Coordinates of k are in the reciprocal axes of the conventional cell.", "The remaining notes are on the crystal's structure and ground state.", "The ground state's moments on uranium are the spins alone, without the orbital moments that spin–orbit coupling brings. The real moments on uranium, and their order, may be quite different, or they may vanish.", "In our tests on UO₂, CeO₂ and CeF₃, the gap in r²SCAN+U was about 1 to 3 eV too narrow (against the measured gaps in Chen and Kaltsoyannis, J. Phys. Chem. C 126, 11426, 2022; Lukens et al., Chemical Science, 2023; and Itoh et al., Journal of Luminescence, 2009).", "With spin–orbit coupling a gap in r²SCAN+U is usually too narrow, so it needn't be nearer the real one than the gap without.", "r²SCAN+U can choose the wrong magnetic order, or give one to a crystal that really has none."], "caution": "The crystal's structure or ground state is in some doubt; see the notes after the results.", "structure": {"cell": {"a": 13.379, "b": 8.81, "c": 6.575, "beta": 93.72}, "sites": [["Cs", "4i", 0.349, 0, 0.7214], ["U", "2a", 0, 0, 0], ["I", "8j", 0.1102, 0.2531, 0.7731], ["F", "4i", 0.1164, 0, 0.2168]], "relaxed_in": "r²SCAN+U (U = 1 eV on uranium)", "starting_structure": "a calculated one from the Alexandria database"}, "values": {"electron_mass_mₑ": "over 50", "electron_masses_by_direction_mₑ": {"along b": "over 50", "at 10° from a": "over 50", "at 10° from the normal to the ab plane": "over 50"}, "electron_density_of_states_mass_mₑ": 22, "effective_density_of_conduction_states_at_300_K_per_cm3": 2.7e+21, "conduction_bottom_at": "zone-boundary point k = (1, 0, 0)", "distance_to_the_next_conduction_band_of_its_spin_eV": 0.0, "distance_to_the_conduction_bottom_of_the_other_spin_eV": 0.59, "hole_mass_mₑ": 2.7, "hole_masses_by_direction_mₑ": {"along b": 1.6, "at 24° from the normal to the ab plane": 2.9, "along [10−1]": 6.2}, "hole_density_of_states_mass_mₑ": 1.6, "effective_density_of_valence_states_at_300_K_per_cm3": 4.9e+19, "valence_top_at": "zone-boundary point k = (0, 0, 0.5)", "distance_to_the_next_valence_band_of_its_spin_eV": 0.23, "distance_to_the_valence_top_of_the_other_spin_eV": 0.58}, "ground_state": {"method": "r²SCAN+U", "program": "dft", "energy_above_hull_meV_per_atom": 46, "magnetic_order": "ferromagnetic", "kind_of_order_is_decided_in_this_method": false}, "notes_on_the_results": {"notes": ["Electrons, whose edge lies at the zone-boundary point k = (1, 0, 0): 65 mₑ along b, 210 at 10° from a and 570 at 10° from the normal to the ab plane, with a harmonic mean of 140. Their density-of-states mass, that of one band with both spins which would hold as many carriers as all their valleys do, is 22.4 mₑ. Two bands of one spin meet at the edge, to within 5 meV. The other spin's edge lies about 0.59 eV higher.", "The remaining notes are on the crystal's structure and ground state.", "The magnetic order is undecided, since the lowest states are too close to rank with confidence.", "The gap depends on the order: in r²SCAN+U and on the same k-points, another state, with opposed spins and no net moment, has a gap that is 0.08 eV wider."]}, "run_times": {"this_property": ["r²SCAN+U single point with band energies, 5 runs (9 atoms, 144 k-points, spin-polarised): from 46 s (bands at 1 k-point) to 2.8 min (bands at 320 k-points) on 16 vCPUs (Intel Xeon), summing to 8.7 min.", "BoltzTraP2, band interpolation and Boltzmann transport (9 atoms, 6 bands, 210 irreducible k-points): 3 s on 4 vCPUs (AMD EPYC).", "Together these used 2.3 vCPU-hours."]}}